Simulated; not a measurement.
{"formula": "BaIn2ThTe4", "space_group": "P2/m", "property": "orbital make-up of the electronic states", "method": {"name": "r²SCAN+rVV10, with Löwdin's projections of the states", "program": "our DFT code", "known_error": "In our tests on 61 crystals, our DFT code and VASP agreed within 0.05 eV on a centre and 1 point on a share nine times in ten, but another choice of orbitals often changes a share by 10 to 60% of itself, and typically moves a centre by 0.1 eV, or by 0.3 for an early metal's d and 0.7 for a metal's p."}, "notes": ["Our DFT code projects the states on free atoms' orbitals, made orthogonal by Löwdin's method, and our own script averages over energy, so counts and shares are approximate.", "A shell's centre is the mean energy of the middle 80% of its filled states, over all its element's atoms, and its marks are the means around their 10% and 90% points. Its count includes its share of the bonds, so a formally empty shell has one too.", "The shares of the highest filled and the lowest empty state are means over any states that are degenerate with them. Those within 0.3 eV can differ, since a flatter band nearby can outweigh that state.", "In reality the 5f states of Th are much changed by spin–orbit coupling and by correlation, which are left out, so their figures are only a rough guide.", "The rest of the states lies in shells that aren't named, such as most elements' outer s, or in no orbital, as between the atoms. Most metals' empty p shells aren't projected on, so their neighbours' counts and shares take in part of that weight.", "The empty d shell of Ba is projected on for the shares, and not for the counts.", "The d shells of Ba and Th are wide enough to take in part of the neighbours' states, so their weight in the filled states can be too high.", "The f shell of Th is empty in the free atom, so its count is mixed in from other states, and its weight in the filled states depends much on the projection.", "r²SCAN puts the empty f levels of Th too low, so their share of the lowest empty states can be too high.", "These states are calculated without spin–orbit coupling, which would split Ba 5p, In 5p, Te 5p, Th 5f and Th 6d."], "caution": "The crystal's structure or ground state is in some doubt; see the notes after the results.", "structure": {"cell": {"a": 8.211, "b": 4.645, "c": 8.366, "beta": 108.25}, "sites": [["Ba", "1a", 0, 0, 0], ["In", "1f", 0, 0.5, 0.5], ["In", "1g", 0.5, 0, 0.5], ["Th", "1e", 0.5, 0.5, 0], ["Te", "2m", 0.2816, 0, 0.7689], ["Te", "2n", 0.2768, 0.5, 0.2393]], "relaxed_in": "r²SCAN+rVV10", "starting_structure": "a calculated one from the Alexandria database"}, "values": {"filled_shells": {"Ba 5p": {"electrons_per_atom": 6.0, "centre_eV": -14.02, "lower_mark_eV": -14.1, "upper_mark_eV": -13.2}, "In 5s": {"electrons_per_atom": 1.9, "centre_eV": -4.04, "lower_mark_eV": -5.7, "upper_mark_eV": -0.9}, "In 5p": {"electrons_per_atom": 1.1, "centre_eV": null, "lower_mark_eV": null, "upper_mark_eV": -2.3}, "Th 6d": {"electrons_per_atom": 2.5, "centre_eV": null, "lower_mark_eV": null, "upper_mark_eV": -1.3}, "Th 5f": {"electrons_per_atom": 0.6, "centre_eV": -2.21, "lower_mark_eV": -4.8, "upper_mark_eV": -1.0}, "Te 5s": {"electrons_per_atom": 1.7, "centre_eV": -11.28, "lower_mark_eV": -11.9, "upper_mark_eV": -10.1}, "Te 5p": {"electrons_per_atom": 4.6, "centre_eV": -2.87, "lower_mark_eV": -4.7, "upper_mark_eV": -1.7}}, "shares_within_0.3_eV_of_the_valence_band_top_percent": {"Te 5p": 42, "In 5s": 35, "Th 5f": 10, "Th 6d": 3, "Ba 5d": 3, "Te 5s": 3, "In 5p": 2, "the rest": 3}, "shares_within_0.3_eV_of_the_conduction_band_bottom_percent": {"Th 6d": 58, "Th 5f": 10, "Ba 5d": 9, "Te 5p": 8, "In 5p": 4, "Te 5s": 1, "the rest": 9}, "shares_of_the_highest_filled_state_percent": {"Te 5p": 45, "In 5s": 36, "Th 5f": 14, "Te 5s": 2, "the rest": 2}, "shares_of_the_lowest_empty_state_percent": {"Th 6d": 67, "Ba 5d": 12, "Te 5p": 8, "Te 5s": 2, "the rest": 12}}, "ground_state": {"method": "r²SCAN+rVV10", "program": "our DFT code", "energy_above_hull_meV_per_atom": 106, "magnetic_order": "none"}, "notes_on_the_results": {"notes": ["Part of In 5p lies far down, among the s bands, which pull its lower mark down to −11.3 eV, and can pull its centre too, which comes out at −4.44 eV, so neither is given as a value.", "Part of Th 6d lies far down, among the s bands, which pull its lower mark down to −9.9 eV, and can pull its centre too, which comes out at −3.62 eV, so neither is given as a value.", "Energies are from the valence-band top, and states are counted down to −12 eV, or −17 for Ba 5p, In 5s, In 5p, Th 6d, Te 5s and Te 5p. A shell may have gaps between its marks, so its centre is a mean and needn't be a level. Weight in a distant band can pull a mark far out, and the centre too.", "The highest energy at which Ba 5p holds most of the states is −13.83 eV, and the next band begins 1.70 eV above that.", "The remaining notes are on the crystal's structure and ground state.", "In r²SCAN+rVV10, a gap as narrow as this crystal's is often half the real one, or less."]}, "run_times": {"this_property": ["Our DFT code, r²SCAN+rVV10 single point with density of states, 2 runs (8 atoms, 112 k-points, 588-point k-mesh for the density of states): 39 to 49 s each on 16 vCPUs (Intel Xeon).", "Of these, the runs added for the analysis of the shells (methods run: r²SCAN+rVV10) used 10 vCPU-minutes.", "Of these, the runs added for the analysis of the band edges (methods run: r²SCAN+rVV10) used 13 vCPU-minutes.", "A calculation may also rest on runs that weren't added for it."]}}